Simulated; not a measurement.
{"formula": "CrCoNiGa", "space_group": "F-43m", "property": "plasma frequency and Fermi velocity", "method": {"name": "r²SCAN", "program": "The DFT code and BoltzTraP2 26.3.1", "known_error": "In our tests on 28 metals, its plasma frequencies missed the measured ones by 13% in the median and were mostly too high, most of all in the magnets Fe and FeSn, at 1.7 and 2.6 times the measured."}, "notes": ["BoltzTraP2 interpolated the bands from 145 irreducible k-points. The sums over the Fermi surface are at 300 K, without spin–orbit coupling. The plasma frequency is Drude's, unscreened. All electrons are taken to have one mean free path λ, which isn't calculated. Correlations that make electrons heavier are left out.", "These are the figures of the magnetic order that is given, and can change much with that order.", "The remaining notes are on the crystal's structure and ground state.", "r²SCAN puts the magnetic metals Cr, Fe and Co too low in energy beside many of their compounds, so one that has been made can seem unstable, most of all where that element is among its competing phases.", "r²SCAN can give a metal moments that are too large, or that the real one lacks, and can choose the wrong order."], "values": {"plasma_frequency_eV": 2.17, "rms_fermi_velocity_1e5_m_per_s": 2.15, "resistivity_times_mean_free_path_1e-16_ohm_m2": 24.5, "spin_polarisation_of_current_percent": 76}, "structure": {"cell": {"a": 5.733}, "sites": [["Cr", "4a", 0, 0, 0], ["Co", "4c", 0.25, 0.25, 0.25], ["Ni", "4d", 0.75, 0.75, 0.75], ["Ga", "4b", 0.5, 0.5, 0.5]], "relaxed_in": "r²SCAN", "starting_structure": "a calculated one from the Open Quantum Materials Database"}, "ground_state": {"method": "r²SCAN", "program": "dft", "energy_above_hull_meV_per_atom": 32, "magnetic_order": "ferromagnetic"}, "notes_on_the_results": {"notes": ["The mean plasma frequency is 2.04 eV for the majority spin and 0.75 eV for the minority spin, which add in squares. In these sums the two spins have 0.43 and 0.03 states per eV and atom, with root-mean-square velocities of 2.08 and 2.96 × 10⁵ m/s. With one relaxation time, the current's spin polarisation is 76%, in favour of the majority spin."]}, "run_times": {"this_property": ["r²SCAN single point with band energies, 3 runs (4 atoms, 16×16×16 k-mesh, spin-polarised): from 22 s (bands at 72 k-points) to 41 s (bands at 320 k-points) on 4 vCPUs (AMD EPYC), summing to 88 s.", "BoltzTraP2, band interpolation and Boltzmann transport, 2 runs (4 atoms, 8 bands): 9 s (145 irreducible k-points) and 13 s (72 irreducible k-points) on 4 vCPUs (AMD EPYC).", "Together these used 7.3 vCPU-minutes."]}}